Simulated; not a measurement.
{"formula": "Cs3SbS4", "space_group": "Pnma", "property": "Bader charges", "method": {"name": "r²SCAN+rVV10, with Bader's analysis of the density", "program": "our DFT code", "known_error": "In our tests on over 100 crystals, our DFT code's and VASP's mean charges of an element differed by 0.01 e in the median, and by about 0.3 e at most, in perchlorates, where our DFT code's match a calculation with all the electrons."}, "notes": ["A Bader charge is not an oxidation state: in a salt it's usually smaller, and in an alloy it also counts how the atoms share the space.", "Our own script averages the atoms' charges, and gives any maximum of the density on a bond between two like atoms of a non-metal or metalloid to those atoms.", "The values leave out spin–orbit coupling.", "The remaining notes are on the crystal's structure and ground state.", "The gap in r²SCAN+rVV10 is typically 20 to 30% too narrow, by our tests."], "caution": "The crystal's structure or ground state is in some doubt; see the notes after the results.", "structure": {"cell": {"a": 9.886, "b": 11.59, "c": 9.983}, "sites": [["Cs", "4c", 0.1503, 0.25, 0.0889], ["Cs", "8d", 0.0461, 0.5403, 0.2973], ["Sb", "4c", 0.2253, 0.25, 0.5208], ["S", "4c", 0.0081, 0.25, 0.4247], ["S", "4c", 0.2026, 0.25, 0.7541], ["S", "8d", 0.1606, 0.5823, 0.9572]], "relaxed_in": "r²SCAN+rVV10", "starting_structure": "a measured one from the Crystallography Open Database"}, "values": {"mean_charges_e": {"Cs": 0.82, "Sb": 1.64, "S": -1.02}, "mean_basin_volumes_Å3": {"Cs": 38.7, "Sb": 18.7, "S": 37.5}}, "ground_state": {"method": "r²SCAN+rVV10", "program": "our DFT code", "energy_above_hull_meV_per_atom": 0, "magnetic_order": "none"}, "notes_on_the_results": {"notes": ["The remaining notes are on the crystal's structure and ground state.", "Learned potentials relaxed some other structures of this formula and put them higher, and DFT didn't calculate them, so one may still be lower."]}, "run_times": {"this_property": ["Our DFT code, r²SCAN+rVV10 single point with Bader charges (32 atoms, 36 k-points): 34 s on 16 vCPUs (AMD EPYC)."]}}